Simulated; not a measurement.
{"formula": "LaZnAsN", "space_group": "R3m", "property": "electric field gradients and quadrupole couplings", "method": {"name": "r²SCAN", "program": "dft", "known_error": "In our tests on 74 crystals, 83 quadrupole couplings of various elements lay typically 10% from the measured ones, and within 25% four times in five, though small ones can be far off."}, "notes": ["The gradients are for atoms at rest. Vzz is the tensor's principal value of largest size. A coupling is the size of eQVzz/h, for the isotope's tabulated quadrupole moment Q (Stone, IAEA, INDC(NDS)-0833, 2021)."], "caution": "Some of these results are doubtful; see the notes after them.", "values": {"sites": {"La": {"Vzz_1e21_V_per_m2": 17.7, "asymmetry": 0.0, "isotope": "139La", "quadrupole_coupling_size_MHz": 88.3, "highest_NQR_line_MHz": 18.9}, "Zn": {"Vzz_1e21_V_per_m2": -8.64, "asymmetry": 0.0, "isotope": "67Zn", "quadrupole_coupling_size_MHz": 25.5, "highest_NQR_line_MHz": 7.65}, "As": {"Vzz_1e21_V_per_m2": -21.5, "asymmetry": 0.0, "Vzz_axis": "along c", "isotope": "75As", "quadrupole_coupling_size_MHz": 162, "highest_NQR_line_MHz": 80.8}, "N": {"Vzz_1e21_V_per_m2": 2.57, "asymmetry": 0.0, "isotope": "14N", "quadrupole_coupling_size_MHz": 1.27, "highest_NQR_line_MHz": 0.951}}}, "structure": {"cell": {"a": 3.982, "c": 18.141}, "sites": [["La", "3a", 0, 0, 0], ["Zn", "3a", 0, 0, 0.1945], ["As", "3a", 0, 0, 0.8026], ["N", "3a", 0, 0, 0.2999]], "relaxed_in": "r²SCAN", "starting_structure": "a calculated one from the Alexandria database"}, "ground_state": {"method": "r²SCAN", "program": "dft", "energy_above_hull_meV_per_atom": 81, "magnetic_order": "none"}, "notes_on_the_results": {"notes": ["By Löwdin's projections, As's p orbital along the axis of Vzz holds 1.52 electrons, and the two across it 1.28 each on average. These counts move charge from anions to cations, so they compare only between sites with like neighbours, and to about 0.03 electron. In our tests such counts followed large changes of a gradient, but not always those of about 10%.", "At La, Zn and N, a coarser mesh of k-points may change the gradient by up to a quarter, or by 0.04 × 10²¹ V/m² where it is small."]}, "run_times": {"this_property": ["r²SCAN single point with electric field gradients, 2 runs (4 atoms): 14 s (5,324 k-points) and 26 s (12,544 k-points) on 16 vCPUs (AMD EPYC).", "r²SCAN single point (4 atoms, 2,916 k-points): 31 s on 4 vCPUs (AMD EPYC).", "Together these used 13 vCPU-minutes."]}}